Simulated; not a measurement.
{"formula": "CuCdVO4", "space_group": "Cmcm", "property": "surface energy and band edges", "of": {"face": "(1 1 1)", "termination": "half a plane of Cd, with O at 0.14 Å beneath it as cut"}, "method": {"name": "r²SCAN on a slab, with HSE06 for the band edges that are marked so", "program": "dft", "known_error": "In our tests on ten faces, ionisation energies were on average 0.4 eV off in HSE06 and 0.8 in r²SCAN, and up to 1.1 and 1.7 too low (MgO), and seven faces' affinities 0.3 and 0.4 eV off on average, and up to 0.9 and 1.2; the surface energy is untested."}, "notes": ["The cut leaves half of one plane on each side, and a face that ends in a whole plane can have very different values.", "The cut breaks 11.3 Cd–O (2.28 to 2.34 Å) and 4.5 Cu–O (1.88 Å) bonds per nm², for the two new faces together.", "The slab is bare and stoichiometric. A learned potential (PET-OMat) chose its cut and starting positions, from which r²SCAN relaxed it, with its middle held. A reconstruction may have been missed.", "The remaining notes are on the crystal's structure and ground state.", "r²SCAN binds monovalent Cu in oxides too weakly against divalent Cu and the metal, by about 0.1 eV for each Cu atom in our test against measurement. So it makes Cu₂O unstable against CuO and Cu, though the real one is stable.", "r²SCAN puts Cu's and Ag's filled d levels too high, so such a compound's gap is typically 0.8 to 1.5 eV too narrow, and can close."], "caution": "Some of these results are doubtful; see the notes after them.", "structure": {"cell": {"a": 5.982, "b": 8.996, "c": 6.492}, "sites": [["Cu", "4c", 0, 0.3075, 0.25], ["Cd", "4a", 0, 0, 0], ["V", "4c", 0, 0.6344, 0.25], ["O", "8f", 0, 0.2585, 0.5323], ["O", "8g", 0.2333, 0.5174, 0.25]], "relaxed_in": "r²SCAN", "starting_structure": "a measured one from the Crystallography Open Database", "slab": {"atoms": 140, "thickness_A": 19.8, "surface_cell": {"a": 8.45, "b": 10.8, "gamma": 104.3}}}, "values": {"surface_energy_J_per_m2": 0.71, "ionisation_energy_eV": 5.03, "electron_affinity_eV": 3.84, "ionisation_energy_hse06_eV": 5.72, "electron_affinity_hse06_eV": 3.38, "gap_at_face_eV": 1.19, "tensile_surface_stress_averaged_over_directions_N_per_m": -0.7, "outer_atoms_move_out_from_slab_middle_A": {"Cd": -0.57}}, "ground_state": {"method": "r²SCAN", "program": "dft", "energy_above_hull_meV_per_atom": 27, "magnetic_order": "none"}, "notes_on_the_results": {"notes": ["Relaxing forms new Cu–O bonds of 1.78 Å in place of severed ones.", "It moves Cu atoms by up to 1.4 Å, so the values are of a face that has rearranged, and may no longer end as it was cut."]}, "run_times": {"this_property": ["The learned potential PET-OMat, first guess at the structure, which DFT may not use (14 atoms): 8 s on 4 vCPUs (AMD EPYC).", "The learned potential PET-OMat, screening and relaxations of candidate slabs, 3 runs (at most 128 atoms): from 2.6 min (1 face) to 10 min (12 faces) on 16 vCPUs (AMD EPYC), summing to 18 min.", "r²SCAN relaxation in a fixed cell (42 atoms, 9 k-points, cell with vacuum, 6 steps): 30 s on 4 vCPUs (AMD EPYC 9R45).", "r²SCAN relaxation in a fixed cell, 4 runs (cell with vacuum): from 22 s (70 atoms, 9 k-points, 4 steps) to 2.0 min (140 atoms, 4 k-points, 6 steps) on 16 vCPUs (Intel Xeon), summing to 4.4 min.", "r²SCAN relaxation in a fixed cell (56 atoms, 6 k-points, cell with vacuum, 6 steps): 4 s on one H100 GPU.", "r²SCAN single point, 7 runs: from 9 s (14 atoms, 240 k-points) to 1.8 min (56 atoms, 6 k-points, cell with vacuum) on 4 vCPUs, summing to 5.8 min.", "r²SCAN single point, 5 runs (cell with vacuum): from 53 s (84 atoms, 4 k-points) to 2.2 min (140 atoms, 6 k-points) on 16 vCPUs (Intel Xeon), summing to 5.9 min.", "r²SCAN single point with band energies, 3 runs (cell with vacuum): from 76 s (84 atoms, 20 k-points, bands at 16 k-points) to 6.1 min (140 atoms, 6 k-points, bands at 17 k-points) on 16 vCPUs (Intel Xeon), summing to 9.2 min.", "r²SCAN single point with band energies, 2 runs (14 atoms, bands at 1 k-point): 13 s (48 k-points) and 17 s (90 k-points) on 4 vCPUs (Intel Xeon).", "HSE06 single point with band energies (14 atoms, 90 k-points, bands at 3 k-points): 35 s on 16 vCPUs (Intel Xeon).", "HSE06 single point, 3 runs (cell with vacuum): from 45 s (42 atoms, 6 k-points) to 5.8 min (84 atoms, 4 k-points) on 16 vCPUs (Intel Xeon), summing to 9.6 min.", "Together these used 13 vCPU-hours and 4 s of an H100.", "These runs were for 3 cuts of its faces together."]}}